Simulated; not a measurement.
{"formula": "C7H7BrN2S", "space_group": "P-1", "property": "relaxed structure and formation energy", "method": {"name": "r²SCAN+rVV10", "program": "dft", "known_error": "On molecular and organic crystals with hydrogen in our tests, none with a Hubbard U, it put 14 formation energies 0.1 eV per atom below their measured enthalpies, and made volumes 5% too small, on average. Its competing phases and elements may have used any of our builds. Put on one zero, their energies agreed within 0.13 meV per atom in nine of ten, but about one magnetic run in fifty ended in another state."}, "notes": ["The hull is built from a list of measured and predicted phases of these elements, in the same method. Most of those were relaxed by a learned potential and then loosely by DFT, which in a few left the potential's cell as it was.", "The formation energy leaves out zero-point energy, which matters with so much hydrogen, and in our tests those of compounds rich in N–H bonds lay 0.06 to 0.19 eV per atom below their measured enthalpies.", "The cohesive energy is relative to free atoms, and not to free molecules.", "An organic compound can lie far above the hull and still keep, since its bonds change only over high barriers.", "The groups are judged by their atoms' distances, and leave out bonds to metals.", "A label such as C1 counts that element's sites, in the structure's order.", "The formation energy is relative to graphite, H₂ molecules, N₂ molecules, orthorhombic S₈ and solid Br₂.", "Our list of phases has no other structure of this formula, so none was compared.", "In a crystal of molecules, the gap in r²SCAN+rVV10 was typically 35 to 45% narrower than by G₀W₀ in our tests."], "structure": {"cell": {"a": 5.342, "b": 8.518, "c": 9.373, "alpha": 102.33, "beta": 92, "gamma": 95.26}, "sites": [["C", "2i", 0.071, 0.2738, 0.0113], ["C", "2i", 0.0955, 0.9466, 0.2431], ["C", "2i", 0.1294, 0.1512, 0.7619], ["C", "2i", 0.1578, 0.8187, 0.9918], ["C", "2i", 0.2158, 0.2616, 0.8908], ["C", "2i", 0.2375, 0.9302, 0.1202], ["C", "2i", 0.3719, 0.2614, 0.5829], ["H", "2i", 0.1113, 0.4052, 0.6777], ["H", "2i", 0.1604, 0.0335, 0.3425], ["H", "2i", 0.2676, 0.8049, 0.8957], ["H", "2i", 0.3278, 0.4983, 0.5811], ["H", "2i", 0.3365, 0.0246, 0.5968], ["H", "2i", 0.3945, 0.3342, 0.8957], ["H", "2i", 0.4141, 1.0053, 0.1256], ["N", "2i", 0.266, 0.3985, 0.6185], ["N", "2i", 0.2797, 0.1363, 0.6393], ["S", "2i", 0.3842, 0.7564, 0.5296], ["Br", "2i", 0.2046, 0.415, 0.1883]], "relaxed_in": "r²SCAN+rVV10", "before_relaxation": {"source": "a measured one from the Crystallography Open Database", "space_group": "P-1", "cell": {"a": 5.531, "b": 8.532, "c": 9.425, "alpha": 103.5, "beta": 90.88, "gamma": 97.23}, "sites": [["C", "2i", 0.0719, 0.2746, 0.0141], ["C", "2i", 0.0878, 0.9459, 0.2452], ["C", "2i", 0.135, 0.1505, 0.7652], ["C", "2i", 0.1532, 0.818, 0.9929], ["C", "2i", 0.2188, 0.261, 0.8956], ["C", "2i", 0.2308, 0.93, 0.1236], ["C", "2i", 0.3713, 0.2608, 0.5842], ["H", "2i", 0.1254, 0.3888, 0.6682], ["H", "2i", 0.1426, 0.022, 0.334], ["H", "2i", 0.2529, 0.8057, 0.9108], ["H", "2i", 0.3237, 0.4996, 0.601], ["H", "2i", 0.3522, 0.0233, 0.6055], ["H", "2i", 0.3735, 0.3256, 0.9028], ["H", "2i", 0.3836, 0.9966, 0.1297], ["N", "2i", 0.2653, 0.395, 0.6179], ["N", "2i", 0.2891, 0.1357, 0.6432], ["S", "2i", 0.3912, 0.7538, 0.5297], ["Br", "2i", 0.1954, 0.419, 0.193]]}}, "values": {"formation_energy_eV_per_atom": -0.05, "energy_above_hull_meV_per_atom": 240, "cohesive_energy_eV_per_atom": 4.74, "band_gap_eV": 3.51, "gap_is_direct": false, "least_direct_gap_eV": 3.54, "density_g_per_cm3": 1.85, "volume_Å3_per_atom": 11.51, "magnetic_order": "none", "covalent_groups_of_non_metals_per_formula_unit": {"C7H7BrN2S": 1}, "dimensions_of_bonding": 0, "is_polar": false, "nearest_neighbours_Å": {"H–N": 1.01, "C–H": 1.08, "C–N": 1.33, "C–C": 1.38, "C–S": 1.7, "C–Br": 1.9}, "neighbours": {"C1": "2 C at 1.38 and 1.39 Å (122° apart) and 1 Br at 1.90 Å", "C2, C4, C5 and C6": "1 H at 1.08 Å and 2 C at 1.38 to 1.40 Å (C–C–C 118 to 121°)", "C3": "2 C at 1.39 and 1.40 Å and 1 N at 1.42 Å", "C7": "2 N at 1.33 and 1.35 Å (118° apart) and 1 S at 1.70 Å", "H1": "1 N at 1.01 Å, facing 1 Br at 2.56 Å (N–H···Br 147°)", "H2, H3, H6 and H7": "1 C at 1.08 Å", "H4 and H5": "1 N at 1.02 to 1.03 Å, facing 1 S at 2.28 to 2.35 Å (N–H···S 165 to 167°)", "N1": "2 H at 1.01 and 1.02 Å (117° apart) and 1 C at 1.33 Å", "N2": "1 H at 1.03 Å and 2 C at 1.35 and 1.42 Å (C–N–C 124°)", "S": "1 C at 1.70 Å", "Br": "1 C at 1.90 Å"}, "lowest_mixture_of_other_formulas": [{"formula": "C", "share_of_atoms": 0.38}, {"formula": "NH4Br", "space_group": "P-43m", "share_of_atoms": 0.333, "formation_energy_eV_per_atom": -0.6, "structure_is_from": "the Materials Project"}, {"formula": "(NH4)2S5", "space_group": "P2_1/c", "share_of_atoms": 0.139, "formation_energy_eV_per_atom": -0.3, "structure_is_from": "the Materials Project"}, {"formula": "(NH4)2S", "space_group": "Fm-3m", "share_of_atoms": 0.102, "formation_energy_eV_per_atom": -0.377, "structure_is_from": "OQMD"}, {"formula": "C3H6N6", "space_group": "P2_1/c", "share_of_atoms": 0.046, "formation_energy_eV_per_atom": -0.23}], "energy_above_that_mixture_meV_per_atom": 240}, "measured": ["Measured at 100 K: a = 5.531 Å, b = 8.532 Å, c = 9.425 Å, α = 103.50°, β = 90.88° and γ = 97.23° (Fun et al., Acta Crystallographica E, 2012; COD 2235845). The relaxed volume is 3.3% smaller. In the measured cell, the relaxed fractional coordinates put every atom but H within 0.08 Å of its measured place, and every H within 0.19 Å. A measured place of H is often rough, above all where it was found with X-rays, which hardly see H and put it too near the atom that it is bonded to.", "Measured: volume 11.90 Å³/atom (100 K, diffraction)."], "notes_on_the_results": {"notes": ["DFT reaches this structure both by itself and after a learned potential has taken the relaxation's first steps. No distortion of lower symmetry was looked for, except any that an order of spins or orbitals brings, so the crystal may be unstable against one.", "The strongest bonds, judged by their lengths, form separate C₇H₇N₂SBr groups, and the shortest contact between those is H–S at 2.28 Å. Between atoms other than H it is N–S at 3.28 Å.", "No moments survive from a start with parallel spins.", "The band gap is indirect, from a point near k = (−0.36, 0.5, 0.22) to the zone-boundary point k = (0.5, 0, −0.5). The least direct gap lies at the zone-boundary point k = (0.5, 0, −0.5). Here k is in the reciprocal axes of the conventional cell."]}, "run_times": {"relaxation_and_ground_state": ["The learned potential PET-MAD, first guess at the structure, which DFT may not use (36 atoms): 35 s on 4 vCPUs (AMD EPYC).", "r²SCAN+rVV10 single point, 2 runs (36 atoms, 24 k-points, spin-polarised): 9 to 16 s each on 16 vCPUs (AMD EPYC).", "r²SCAN+rVV10 relaxation, 5 runs (36 atoms): from 8 s (24 k-points, 2 steps) to 20 s (96 k-points, 2 steps) on 16 vCPUs, summing to 74 s.", "r²SCAN+rVV10 single point with band energies, 3 runs (36 atoms, 24 k-points): from 8 s (bands at 30 k-points) to 15 s (bands at 114 k-points) on 16 vCPUs (AMD EPYC), summing to 33 s.", "Together these used 38 vCPU-minutes."]}}